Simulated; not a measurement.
{"formula": "Ba2SrCaTe4", "space_group": "P2/m", "property": "Seebeck coefficient against doping and temperature", "of": {"carriers": "electrons"}, "method": {"name": "Boltzmann equation at a constant relaxation time, on r²SCAN's bands with spin–orbit coupling and without rVV10", "program": "The DFT code and BoltzTraP2 26.3.1", "known_error": "In our only tests with gaps over 1 eV in r²SCAN, on three oxides and TiCoSb, whose gaps reach 2.2 eV, it fell short of all 14 measured coefficients, typically by a third."}, "notes": ["BoltzTraP2 interpolated the bands from 350 k-points that symmetry leaves distinct, and misses further points near the edges by about 1 meV.", "Each mass is that of one parabolic band with as many electrons and the same conductivity or Seebeck coefficient.", "The values without an axis are for grains of all orientations side by side. In so low a symmetry the axes are the conductivity's principal ones, which are found anew at each doping and temperature.", "While one sign of carrier conducts, the coefficient depends on how the relaxation time changes with energy, and not on its length. The second set of values has scattering in proportion to the density of states, which in doped crystals missed measurements by more, nearly always falling short, and sometimes had the wrong sign.", "The highest power factor is sought among the dopings of 10¹⁷ to 10²¹ per cm³ that give the coefficient the carriers' own sign, and leave the Fermi level within 0.5 eV of the gap.", "Doping only moves the Fermi level in the static crystal's bands, which is crude at 10²¹ per cm³. Phonon drag and polarons are left out, and whether the crystal can be so doped or so heated isn't calculated.", "The remaining notes are on the crystal's structure and ground state.", "The gap in r²SCAN+rVV10 is typically 20 to 30% too narrow, by our tests.", "With spin–orbit coupling a gap in r²SCAN+rVV10 is usually too narrow, so it needn't be nearer the real one than the gap without."], "caution": "Some of these results are doubtful; see the notes after them.", "structure": {"cell": {"a": 8.278, "b": 4.78, "c": 8.295, "beta": 109.43}, "sites": [["Ba", "1a", 0, 0, 0], ["Ba", "1e", 0.5, 0.5, 0], ["Sr", "1f", 0, 0.5, 0.5], ["Ca", "1g", 0.5, 0, 0.5], ["Te", "2m", 0.2498, 0, 0.7326], ["Te", "2n", 0.2625, 0.5, 0.2711]], "relaxed_in": "r²SCAN+rVV10", "starting_structure": "a calculated one from the Alexandria database"}, "values": {"net_doping_per_cm3": [1e+18, 1e+19, 1e+20, 1e+21], "seebeck_coefficient_microvolt_per_K": {"300 K": [-483, -289, -120, -31], "600 K": [-578, -381, -194, -61], "900 K": [-633, -435, -243, -88]}, "seebeck_coefficient_with_scattering_by_density_of_states_microvolt_per_K": {"300 K": [-401, -219, -84, -17], "600 K": [-517, -322, -147, -37], "900 K": [-576, -380, -193, -56]}, "seebeck_coefficient_by_axis_microvolt_per_K": {"best conducting": {"300 K": [-475, -283, -118, -32], "600 K": [-575, -378, -191, -62], "900 K": [-631, -433, -241, -88]}, "second": {"300 K": [-487, -293, -121, -31], "600 K": [-580, -383, -194, -61], "900 K": [-634, -436, -243, -89]}, "third": {"300 K": [-488, -294, -122, -30], "600 K": [-581, -384, -195, -60], "900 K": [-635, -437, -244, -87]}}, "conductivity_over_relaxation_time_1e18_per_ohm_m_s": {"300 K": [0.069, 0.7, 7.0, 63], "600 K": [0.069, 0.69, 6.8, 63], "900 K": [0.068, 0.68, 6.7, 63]}, "conductivity_over_relaxation_time_by_axis_1e18_per_ohm_m_s": {"best conducting": {"300 K": [0.076, 0.76, 7.3, 65], "600 K": [0.072, 0.72, 7.1, 65], "900 K": [0.07, 0.7, 6.9, 64]}, "second": {"300 K": [0.066, 0.67, 6.8, 63], "600 K": [0.067, 0.67, 6.7, 63], "900 K": [0.066, 0.66, 6.6, 62]}, "third": {"300 K": [0.066, 0.66, 6.8, 63], "600 K": [0.067, 0.67, 6.7, 63], "900 K": [0.066, 0.66, 6.6, 62]}}, "undoped_seebeck_coefficient_microvolt_per_K": {"900 K": -272}, "undoped_seebeck_coefficient_with_scattering_by_density_of_states_microvolt_per_K": {"900 K": -210}, "undoped_seebeck_coefficient_by_axis_microvolt_per_K": {"best conducting": {"900 K": -291}, "second": {"900 K": -262}, "third": {"900 K": -263}}, "undoped_conductivity_over_relaxation_time_1e18_per_ohm_m_s": {"900 K": 0.00029}, "undoped_conductivity_over_relaxation_time_by_axis_1e18_per_ohm_m_s": {"best conducting": {"900 K": 0.0003}, "second": {"900 K": 0.00029}, "third": {"900 K": 0.00029}}, "undoped_carriers_of_each_sign_per_cm3": {"900 K": 2700000000000000.0}, "fermi_level_above_the_conduction_band_bottom_eV": {"300 K": [-0.07, -0.01, 0.09, 0.37], "600 K": [-0.21, -0.08, 0.06, 0.36], "900 K": [-0.36, -0.18, 0.01, 0.35]}, "conductivity_mass_in_electron_masses": {"300 K": [0.41, 0.41, 0.4, 0.44], "600 K": [0.41, 0.41, 0.41, 0.45], "900 K": [0.42, 0.42, 0.42, 0.45]}, "seebeck_mass_in_electron_masses": {"300 K": [0.92, 0.94, 0.97, 1.0], "600 K": [0.97, 0.97, 0.98, 1.0], "900 K": [0.98, 0.98, 0.99, 1.0]}, "highest_power_factor_over_relaxation_time_1e10_W_per_m_K2_s": {"300 K": 10, "600 K": 28, "900 K": 52}, "doping_at_that_power_factor_per_cm3": {"300 K": 9e+19, "600 K": 2e+20, "900 K": 5e+20}, "seebeck_coefficient_at_that_power_factor_microvolt_per_K": {"300 K": -127, "600 K": -131, "900 K": -128}, "gap_of_these_bands_eV": 1.64}, "ground_state": {"method": "r²SCAN+rVV10", "program": "dft", "energy_above_hull_meV_per_atom": 21, "magnetic_order": "none"}, "notes_on_the_results": {"notes": ["The bands have a gap of 1.64 eV, against a gap of 1.89 eV without spin–orbit coupling.", "Within 0.3 eV of their bottom, the conduction bands have minima at the zone-boundary point k = (0.5, 0.5, −0.5) (one valley), at Γ (one valley, 0.02 eV higher) and at the zone-boundary point k = (0.5, 0.5, −0.5) (one valley, 0.03 eV higher). Here k is in the reciprocal axes of the conventional cell. Valleys with a barrier of under 15 meV between them count as one.", "The undoped values hang on the gap, and the coefficient above all on the assumption that electrons and holes have the same relaxation time. At 900 K they hold only for a perfect crystal, since a real one's defects can outnumber so few carriers. At 900 K the coefficient can be tens of μV/K off, since the sums count no state over 18 kT from the Fermi level. At 300 and 600 K the gap is too wide for the sums to give them."]}, "run_times": {"this_property": ["r²SCAN single point, 2 runs (8 atoms): 7 s (32 k-points) and 13 s (120 k-points) on 4 vCPUs (AMD EPYC).", "r²SCAN single point with band energies (8 atoms, 32 k-points, bands at 88 k-points): 12 s on 16 vCPUs (AMD EPYC).", "r²SCAN single point with band energies (8 atoms, 32 k-points, bands at 20 k-points): 9 s on 4 vCPUs (AMD EPYC).", "r²SCAN+SOC single point with band energies, 3 runs (8 atoms, 32 k-points): from 18 s (bands at 39 k-points) to 85 s (bands at 145 k-points) on 16 vCPUs (Intel Xeon), summing to 2.4 min.", "BoltzTraP2, band interpolation and Boltzmann transport (8 atoms, 9 bands, 350 irreducible k-points): 3 s on 4 vCPUs (Intel Xeon).", "BoltzTraP2, band interpolation and search for valleys (8 atoms, 9 bands, 350 irreducible k-points): 2 s on 4 vCPUs (Intel Xeon).", "Together these used 43 vCPU-minutes."]}}